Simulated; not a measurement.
{"series": "Core levels after adsorption of the compounds MCl4 on bare Si(100), with buckled dimers (p(2×2))", "what_changes": "the central atom M", "about": "These values are gathered from the members' own records, and the series may have further members that aren't given here. A pair of members is compared in the methods that have both. The methods disagree on it if two put it in opposite orders, each by more than any stated margin, and it's otherwise too close to tell if one is within that margin. Signs are counted likewise. A percentage is null where the mean size is within the margin. Agreement between methods doesn't show that they're right.", "quantities": [{"quantity": "shift of the named atom's line from the free molecule's, in eV", "methods_and_checks": ["Plane-wave PAW DFT in VASP 6.6.1, as the difference of total energies with and without a core hole, corrected on a surface for the hole's periodic images. Each functional takes the same structure, which r²SCAN+rVV10 in our DFT code relaxed, mostly from a learned potential's proposal. Each element's binding energies are tied to one measured line, so the functionals' agreement on their size shows little, and it's their changes between members that test them. The runs have a frozen core, and on our test molecules r²SCAN's 2p shifts of Al, Si, P and S were on average 6 to 7% larger than all-electron PySCF's, by up to 0.6 eV, and some metals' were off by as large a share or more. A small shift whose initial- and final-state parts nearly cancel can be off by a larger one. A member with unlike atoms of an element gives the sort that its note names. Unless the quantity names an element, that atom can be of another element from one member to the next, as the one that binds comes first. Outside metals each face has its own zero, its vacuum level, so a change of binding energy between faces includes that of their potentials, and spectra wouldn't show it as it stands. Members can differ in their site and coverage, and their own records have the known errors."], "members": [{"member": "ZrCl4", "note": "3d5/2 of Zr in ZrCl4, bonded to 4 Cl, and to 2 Si of the surface; counted from free ZrCl4's Zr bonded to 4 Cl; its own record has a doubt; its sort is unchecked against measurements. Its energy was slow to settle, probably as electrons drifted into a level that the hole pulls down, so every functional's value may include some or all of that transfer.", "r²SCAN": -3.47, "HSE06": -3.59, "PBEsol": -3.4}, {"member": "HfCl4", "note": "4f7/2 of Hf in HfCl4, bonded to 4 Cl, and to 2 Si of the surface; counted from free HfCl4's Hf bonded to 4 Cl; its own record has a doubt; its sort is unchecked against measurements. Its energy was slow to settle, probably as electrons drifted into a level that the hole pulls down, so every functional's value may include some or all of that transfer.", "r²SCAN": -2.06, "HSE06": -2.02, "PBEsol": -2.1}], "agreement": {"margin": 0.1, "all methods": {"on_each_member's_sign": {"agree": 2, "disagree": 0}, "on_each_pair's_order": {"agree": 1, "disagree": 0}}, "HSE06 against r²SCAN": {"on_each_member's_sign": {"agree": 2, "disagree": 0}, "on_each_pair's_order": {"agree": 1, "disagree": 0}, "mean_difference": -0.04, "mean_absolute_difference_as_percent_of_the_mean_size": 2.9, "mean_absolute_difference_in_changes_between_members_as_percent_of_their_mean_size": 11.3}, "PBEsol against r²SCAN": {"on_each_member's_sign": {"agree": 2, "disagree": 0}, "on_each_pair's_order": {"agree": 1, "disagree": 0}, "mean_difference": 0.015, "mean_absolute_difference_as_percent_of_the_mean_size": 2.0, "mean_absolute_difference_in_changes_between_members_as_percent_of_their_mean_size": 7.8}}}, {"quantity": "Cl 2p3/2 binding energy from the clean face's vacuum level, in eV", "methods_and_checks": ["Plane-wave PAW DFT in VASP 6.6.1, as the difference of total energies with and without a core hole, corrected on a surface for the hole's periodic images. Each functional takes the same structure, which r²SCAN+rVV10 in our DFT code relaxed, mostly from a learned potential's proposal. Each element's binding energies are tied to one measured line, so the functionals' agreement on their size shows little, and it's their changes between members that test them. The runs have a frozen core, and on our test molecules r²SCAN's 2p shifts of Al, Si, P and S were on average 6 to 7% larger than all-electron PySCF's, by up to 0.6 eV, and some metals' were off by as large a share or more. A small shift whose initial- and final-state parts nearly cancel can be off by a larger one. A member with unlike atoms of an element gives the sort that its note names. Unless the quantity names an element, that atom can be of another element from one member to the next, as the one that binds comes first. Outside metals each face has its own zero, its vacuum level, so a change of binding energy between faces includes that of their potentials, and spectra wouldn't show it as it stands. Members can differ in their site and coverage, and their own records have the known errors."], "members": [{"member": "ZrCl4", "note": "2p3/2 of Cl in ZrCl4, bonded to Zr, and to Si of the surface; its own record has a doubt; its sort is unchecked against measurements", "r²SCAN": 204.78, "HSE06": 204.77, "PBEsol": 204.67}, {"member": "HfCl4", "note": "2p3/2 of Cl in HfCl4, bonded to Hf, and to Si of the surface; its sort is unchecked against measurements", "r²SCAN": 204.91, "HSE06": 204.89, "PBEsol": 204.81}], "agreement": {"margin": 0.1, "all methods": {"on_each_member's_sign": {"agree": 2, "disagree": 0}, "on_each_pair's_order": {"agree": 1, "disagree": 0}}, "HSE06 against r²SCAN": {"on_each_member's_sign": {"agree": 2, "disagree": 0}, "on_each_pair's_order": {"agree": 1, "disagree": 0}, "mean_difference": -0.015, "mean_absolute_difference_as_percent_of_the_mean_size": 0.0, "mean_absolute_difference_in_changes_between_members_as_percent_of_their_mean_size": 7.7}, "PBEsol against r²SCAN": {"on_each_member's_sign": {"agree": 2, "disagree": 0}, "on_each_pair's_order": {"agree": 1, "disagree": 0}, "mean_difference": -0.105, "mean_absolute_difference_as_percent_of_the_mean_size": 0.1, "mean_absolute_difference_in_changes_between_members_as_percent_of_their_mean_size": 7.7}}}, {"quantity": "shift from the substrate's own line, of a surface atom that the species has changed, in eV", "methods_and_checks": ["Plane-wave PAW DFT in VASP 6.6.1, as the difference of total energies with and without a core hole, corrected on a surface for the hole's periodic images. Each functional takes the same structure, which r²SCAN+rVV10 in our DFT code relaxed, mostly from a learned potential's proposal. Each element's binding energies are tied to one measured line, so the functionals' agreement on their size shows little, and it's their changes between members that test them. The runs have a frozen core, and on our test molecules r²SCAN's 2p shifts of Al, Si, P and S were on average 6 to 7% larger than all-electron PySCF's, by up to 0.6 eV, and some metals' were off by as large a share or more. A small shift whose initial- and final-state parts nearly cancel can be off by a larger one. A member with unlike atoms of an element gives the sort that its note names. Unless the quantity names an element, that atom can be of another element from one member to the next, as the one that binds comes first. Outside metals each face has its own zero, its vacuum level, so a change of binding energy between faces includes that of their potentials, and spectra wouldn't show it as it stands. Members can differ in their site and coverage, and their own records have the known errors."], "members": [{"member": "ZrCl4", "note": "2p3/2 of surface Si bonded to 3 Si, and to Cl of the species; its own record has a doubt; its sort is unchecked against measurements", "r²SCAN": 1.02, "HSE06": 1.08, "PBEsol": 0.9}, {"member": "HfCl4", "note": "2p3/2 of surface Si bonded to 3 Si, and to Cl of the species; its sort is unchecked against measurements", "r²SCAN": 0.78, "HSE06": 0.84, "PBEsol": 0.7}], "agreement": {"margin": 0.1, "all methods": {"on_each_member's_sign": {"agree": 2, "disagree": 0}, "on_each_pair's_order": {"agree": 1, "disagree": 0}}, "HSE06 against r²SCAN": {"on_each_member's_sign": {"agree": 2, "disagree": 0}, "on_each_pair's_order": {"agree": 1, "disagree": 0}, "mean_difference": 0.06, "mean_absolute_difference_as_percent_of_the_mean_size": 6.7, "mean_absolute_difference_in_changes_between_members_as_percent_of_their_mean_size": 0.0}, "PBEsol against r²SCAN": {"on_each_member's_sign": {"agree": 2, "disagree": 0}, "on_each_pair's_order": {"agree": 1, "disagree": 0}, "mean_difference": -0.1, "mean_absolute_difference_as_percent_of_the_mean_size": 11.1, "mean_absolute_difference_in_changes_between_members_as_percent_of_their_mean_size": 16.7}}}]}